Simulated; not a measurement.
{"formula": "HfMn2Al5", "space_group": "I4/mmm", "property": "magnetocrystalline anisotropy and orbital moments", "method": {"name": "r²SCAN with spin–orbit coupling, in the projected form, by second variation, summed by tetrahedra", "program": "dft", "known_error": "On 20 ferromagnetic metals in our tests, given their measured structures and orders, it had the measured easy direction for 16 and the anisotropy constant within a factor of two for 10, but another order can reverse its sign. r²SCAN has no unique form for spins that can tilt. On 60 random magnets with small cells, in the DFT code but with smearing, older PAW data and coarser k-meshes, the spin–orbit part in its multicollinear form, which we trust less, differed from the projected form's by a median of 21%, and had the other sign for 6. In the projected form, second variation came within 10% of self-consistent runs for 56 of the 58 of those that had both."}, "notes": ["With so heavy an element, second variation can be a third off a self-consistent result.", "The anisotropy is for 0 K, and includes the dipolar energy. We haven't tested the orbital moments against measurements.", "An element's sites are numbered as they come in the structure.", "The remaining notes are on the crystal's structure and ground state.", "r²SCAN can give a metal moments that are too large, or that the real one lacks, and can choose the wrong order."], "structure": {"cell": {"a": 3.957, "c": 15.503}, "sites": [["Hf", "2a", 0, 0, 0], ["Mn", "4e", 0, 0, 0.2431], ["Al", "2b", 0, 0, 0.5], ["Al", "8g", 0, 0.5, 0.1375]], "relaxed_in": "r²SCAN", "starting_structure": "a calculated one from the Open Quantum Materials Database"}, "values": {"anisotropy_constant_MJ_per_m3": -0.42, "anisotropy_energy_meV_per_magnetic_atom": -0.16, "easy_plane_at_right_angles_to": "c", "direction_is_clear_of_the_k_point_error": true, "field_that_turns_it_out_of_the_plane_T": 2.0, "spin_magnetisation_T": 0.54, "orbital_moments_μB": {"spins along c": {"Mn": 0.023}, "spins along a": {"Mn": 0.026}}}, "ground_state": {"method": "r²SCAN", "program": "dft", "energy_above_hull_meV_per_atom": 0, "magnetic_order": "ferromagnetic"}, "notes_on_the_results": {"notes": ["Spin–orbit coupling is added to the collinear state by second variation. In r²SCAN the spin moments within atomic spheres are Mn 2.94, Al2 −0.07 μB.", "The spins lie in the plane at right angles to c. Along c they cost 0.160 meV per magnetic atom more, so K = −0.42 MJ/m³, to within about 0.01 from the k-points and how they are summed.", "In meV per magnetic atom, the energy along a less that along c is made of −0.071 from spin–orbit coupling in second variation with smearing, +0.002 from removing the smearing and −0.092 from the dipolar fields between the atoms (without a sample's shape). Half the change in each element's spin–orbit energy is Hf −0.198, Mn +0.131, Al −0.008. That splits what two elements cause together equally between them, and would add up to the first part if second order were exact.", "Orbital moments are means over a site's atoms, projected on orthogonalised (Löwdin) atomic orbitals, in second variation, and positive where parallel to the atom's spin.", "As a magnet it has no easy axis, and so no magnetic hardness.", "The dipolar part is summed over the spin density of the run without spin–orbit coupling. It leaves out each atom's field on itself, taking an atom to be all the points that lie nearest to it. With touching spheres as the atoms, it would be −0.090 meV per magnetic atom, in place of −0.092.", "In its projected form, r²SCAN sees the spin density only along the direction that is being tested, so a tilt of the spins away from that direction has no exchange field.", "The finest k-mesh has 4,096 points. The directions' energies are summed on it by tetrahedra, which have no smearing but converge more slowly with the k-mesh. The density, the spin and orbital moments and the elements' shares have a Gaussian smearing of 0.1 eV. The PAW data and the cutoff, of 528 eV, are the defaults of the DFT code."]}, "run_times": {"this_property": ["r²SCAN single point (8 atoms, 512 k-points, spin-polarised): 15 s on 4 vCPUs (Intel Xeon).", "NumPy and SciPy, dipolar sum over the spin density: 3 s on 4 vCPUs (Intel Xeon).", "r²SCAN single point with force-theorem magnetic anisotropy, continued from the converged state, 2 runs (8 atoms, 512 k-points, spin-polarised): 45 s and 1.8 min (4,096-point k-mesh for the non-self-consistent bands) on 4 vCPUs (Intel Xeon).", "Together these used 11 vCPU-minutes."]}}